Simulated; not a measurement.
{"material": "amorphous Zn₅₆Ge₂₄In₂₀ oxide", "nominal_atomic_percent": {"Ge": 10.26, "In": 8.55, "O": 57.26, "Zn": 23.93}, "how_its_cells_were_made": "The learned potential PET-MAD-S 1.6 cooled 6 melts of about 98 atoms (starting temperature 3300 to 3700 K) at 72 to 81 K/ps, with its pressure corrected to DFT's, to 45% of their starting temperature, and then to 300 K in a few ps. VASP, in r²SCAN+rVV10 without spin, then relaxed each glass's atoms and volume at 0 K. Springs kept the hot anions from pairing. So fast a quench leaves more disorder than a real glass has, and the composition may really crystallise or unmix.", "cell": "Number 4 of 6. One cell's values scatter about the glass's.", "atoms_in_the_cell": {"Ge": 10, "In": 8, "O": 55, "Zn": 23}, "structure": {"method": "A learned potential's quench, last relaxed in r²SCAN+rVV10 by our DFT code.", "cubic_cell_side_angstrom": 10.768, "positions_angstrom": {"Ge": [[8.02, 7.86, 9.23], [4.94, 4.32, 8.35], [8.99, 8.07, 1.55], [6.25, 3.01, 2.84], [3.23, 7.73, 7.02], [8.36, 6.6, 5.98], [7.86, 0.24, 1.09], [3.5, 6.39, 1.18], [1.6, 9.92, 5.38], [8.12, 2.02, 9.01]], "In": [[0.57, 3.67, 4.37], [6.21, 8.62, 6.93], [2.74, 10.08, 8.83], [9.57, 1.0, 6.53], [9.5, 5.12, 8.76], [10.66, 8.35, 7.57], [2.31, 2.03, 6.28], [1.88, 4.69, 10.18]], "O": [[7.06, 4.27, 1.87], [6.33, 8.46, 9.2], [10.73, 7.86, 1.48], [0.2, 10.1, 6.4], [1.73, 6.89, 6.65], [4.76, 2.05, 2.38], [2.11, 0.64, 4.7], [3.64, 4.66, 0.81], [5.71, 5.34, 9.52], [0.83, 9.44, 9.33], [9.9, 7.47, 5.81], [2.3, 6.72, 10.68], [7.61, 2.01, 7.29], [2.4, 4.06, 5.64], [7.59, 7.01, 7.57], [4.87, 7.37, 0.79], [9.51, 0.58, 0.63], [0.25, 4.79, 0.73], [7.42, 8.15, 5.32], [10.69, 6.84, 8.93], [0.01, 5.59, 3.81], [4.7, 7.26, 6.3], [5.61, 4.35, 6.73], [8.27, 6.29, 10.06], [1.8, 2.92, 2.89], [1.67, 8.59, 4.28], [7.05, 2.77, 4.42], [7.66, 5.55, 4.67], [8.77, 0.38, 4.82], [4.1, 10.09, 2.88], [8.59, 8.77, 10.75], [7.24, 0.93, 10.03], [8.31, 3.6, 9.68], [2.23, 1.27, 8.19], [8.95, 4.96, 6.73], [5.25, 7.69, 3.5], [9.76, 3.24, 2.98], [7.36, 1.51, 2.2], [8.88, 9.21, 8.33], [2.61, 6.63, 2.66], [1.78, 2.55, 10.61], [8.17, 6.74, 2.25], [2.79, 9.46, 6.66], [9.76, 1.29, 8.65], [5.48, 10.44, 7.58], [4.02, 0.18, 10.25], [3.25, 4.83, 8.43], [0.21, 2.42, 6.01], [8.38, 9.54, 2.41], [6.28, 10.12, 0.9], [5.01, 4.37, 3.53], [3.52, 8.1, 8.71], [4.98, 2.59, 8.74], [0.59, 4.11, 8.52], [4.35, 1.92, 5.61]], "Zn": [[4.37, 3.96, 5.29], [8.8, 5.0, 2.94], [7.44, 3.89, 5.99], [4.57, 0.36, 1.33], [4.03, 0.84, 4.02], [3.45, 2.02, 9.76], [1.71, 4.99, 7.2], [4.96, 7.14, 9.63], [6.11, 6.08, 3.65], [3.45, 3.62, 2.42], [7.12, 4.89, 0.07], [0.71, 6.11, 2.05], [0.66, 2.2, 9.05], [5.63, 1.51, 7.05], [8.68, 1.82, 3.62], [0.71, 7.78, 10.44], [0.72, 6.99, 4.82], [0.45, 3.0, 1.49], [5.85, 10.37, 9.54], [9.86, 10.27, 9.85], [5.8, 8.69, 2.05], [8.27, 9.43, 4.31], [3.44, 8.3, 3.45]]}}, "density": {"method": "The volume that VASP's r²SCAN+rVV10 gave after the learned potential's quench.", "known_error": "It was 4% from the measured density (root mean square) in 45 oxide glasses and dense films.", "g_per_cm3": 5.36}, "thermal_conductivity": {"method": "Calculated by the harmonic theory of Allen and Feldman, in r²SCAN+rVV10 without spin, by our plane-wave PAW DFT code. That relaxed the cell's atoms again at its volume, to 0.003 eV/Å, and found its force constants by perturbation theory, at 500 eV and Γ. They were interpolated to 4×4×4 wavevectors, with the long-ranged forces of the Born charges. A mode's diffusivity sums its couplings to the others by the heat flux, and we gave that sum's delta function a Gaussian's standard deviation of 1 meV, which is four spacings of the lower half of the modes. The modes have Bose–Einstein statistics, and the structure is frozen at every temperature. Anharmonicity, the long free paths of sound waves, any electrons' heat and a film's interfaces are left out.", "known_error": "It usually reads low, and it failed its check on films. For about 55 bulk oxide glasses at room temperature, it gave a median 0.8 of the measured value, and 0.65 to 1.1 for eight in ten. About a quarter of those were measured as diffusivities, which we multiplied by our own heat capacities. For 19 oxide and nitride films the median was 0.8 too, but that range was 0.5 to 1.6, and it predicted the changes between one laboratory's films no better than assuming none. In–Zn and In–Ga–Zn oxides read 0.45 to 0.75, and no oxide of Hf or Zr could be checked. Other temperatures are nearly unchecked, and the cold values can be much lower still, as Si₃N₄'s was at 100 K.", "at_300_k_w_per_m_k": 0.655, "along_x_y_and_z_at_300_k_w_per_m_k": [0.604, 0.699, 0.663], "by_temperature_w_per_m_k": {"100 K": 0.401, "150 K": 0.507, "200 K": 0.576, "250 K": 0.623, "300 K": 0.655, "400 K": 0.695, "500 K": 0.717, "600 K": 0.731}}, "dielectric_response": {"method": "Perturbation theory in r²SCAN+rVV10 by our DFT code, on a shifted 2×2×2 mesh, with the ions' part from the harmonic modes at Γ. One soft mode can dominate that part in a cell.", "known_error": "These weren't themselves checked against measurements. In 356 oxide cells both constants were a median 2% above those of a method in VASP, whose static constant erred by about 25% against measured oxides. That one was 1.6 to 1.8 times too high for five of nine films with much La or Zr, and only 0.4 to 0.6 of the four highest measured constants, those of Nb₂O₅, SrTa₂O₆, LaLuO₃ and a bismuth borate.", "electronic_dielectric_constant": 3.78, "static_dielectric_constant": 12.0, "mean_born_charges_e": {"Ge": 3.35, "In": 3.05, "O": -1.94, "Zn": 2.12}}, "run_times": ["r²SCAN+rVV10 relaxation, perturbation theory with a field and Allen–Feldman sums in our DFT code (96 atoms): 567 s on 16 vCPUs (AMD EPYC)."]}